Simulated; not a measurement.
{"formula": "Ga3AsS3", "space_group": "Cm", "property": "dielectric response", "method": {"name": "r²SCAN perturbation theory, at 0 K", "program": "dft", "known_error": "In our tests against measurements, in r²SCAN, electronic permittivities of main-group and closed-shell compounds were typically 4% too high (65 crystals), and static ones under 20 were 4% off (85, mostly measured at room temperature)."}, "notes": ["In our tests on crystals that have gaps under 1.5 eV and no Pb or Bi, the electronic permittivity was up to 40% off.", "The indices and the reflectance, at normal incidence, hold well below the gap and above the vibrations, and the polarisability is by Clausius and Mossotti's relation. A single permittivity is a mean over directions, and the single index and the reflectance follow from the mean electronic permittivity. The principal indices are listed lowest first, and the birefringence is their spread.", "Tensors have x along a and y in the plane of a and b, and a Born tensor is that of the atom at its site's listed position, with a row for each direction of the field. An element's sites are numbered in the structure's order.", "The listed frequencies are harmonic, at Γ and transverse, with each degenerate set given once. Stability away from Γ wasn't calculated.", "The static permittivity is for a cell that keeps its shape, so it leaves out any part from a piezoelectric strain.", "The remaining notes are on the crystal's structure and ground state.", "The gap in r²SCAN is typically 20 to 30% too narrow, by our tests."], "caution": "Some of these results are doubtful; see the notes after them.", "values": {"static_permittivity": 10.1, "electronic_permittivity": 6.55, "ionic_permittivity": 3.58, "refractive_index": 2.56, "principal_refractive_indices": [2.508, 2.562, 2.607], "birefringence": 0.099, "reflectance_below_the_gap": 0.192, "electronic_polarisability_Å3_per_formula_unit": 24.5, "static_permittivity_tensor": [[9.26, 0, -0.23], [0, 12.2, 0], [-0.23, 0, 8.89]], "electronic_permittivity_tensor": [[6.5, 0, -0.12], [0, 6.8, 0], [-0.12, 0, 6.36]], "born_charges_e": [{"site": "Ga1", "mean": 2.41, "tensor": [[2.06, 0, 0.58], [0, 2.54, 0], [-0.5, 0, 2.62]]}, {"site": "Ga2", "mean": 2.54, "tensor": [[3.12, 0, -0.26], [0, 2.7, 0], [-0.05, 0, 1.8]]}, {"site": "Ga3", "mean": 2.51, "tensor": [[2.25, 0, -0.63], [0, 2.67, 0], [0.32, 0, 2.61]]}, {"site": "As", "mean": -1.59, "tensor": [[-1.38, 0, -0.05], [0, -1.84, 0], [0.05, 0, -1.55]]}, {"site": "S1", "mean": -1.71, "tensor": [[-2.69, 0, 0.26], [0, -1.01, 0], [0.39, 0, -1.42]]}, {"site": "S2", "mean": -1.98, "tensor": [[-2.32, 0, -0.32], [0, -2.44, 0], [-0.58, 0, -1.18]]}, {"site": "S3", "mean": -2.17, "tensor": [[-1.02, 0, 0.43], [0, -2.62, 0], [0.37, 0, -2.87]]}], "infrared_active_frequencies_cm-1": [64, 80, 89, 97, 111, 146, 201, 239, 262, 264, 265, 271, 285, 299, 320, 341, 381, 394], "permittivity_that_each_adds": [0.3, 0.12, 0.15, 0.35, 0.01, 0.23, 0.13, 0.1, 0.68, 0.06, 0.07, 0.08, 0.13, 0.27, 0.38, 0.25, 0.06, 0.2], "other_optical_frequencies_cm-1": [], "highest_polar_longitudinal_frequency_cm-1": 419}, "structure": {"cell": {"a": 12.757, "b": 3.783, "c": 6.638, "beta": 99.28}, "sites": [["Ga", "2a", 0, 0, 0], ["Ga", "2a", 0.2238, 0, 0.7624], ["Ga", "2a", 0.4926, 0, 0.4969], ["As", "2a", 0.418, 0, 0.8096], ["S", "2a", 0.1756, 0, 0.0666], ["S", "2a", 0.6749, 0, 0.5527], ["S", "2a", 0.9311, 0, 0.3077]], "relaxed_in": "r²SCAN", "starting_structure": "a calculated one, made by putting other elements into a structure from the Materials Project or the Crystallography Open Database and relaxing it with the learned potential PET-OMat"}, "ground_state": {"method": "r²SCAN", "program": "dft", "energy_above_hull_meV_per_atom": 22, "magnetic_order": "none"}, "notes_on_the_results": {"notes": ["The k-mesh may be coarse for the vibrations. It wasn't refined further, since a small error in their forces would change the static permittivity by under 4%.", "The least direct gap is only 1.36 eV in r²SCAN, whose gaps are usually too narrow, so the electronic permittivity and the figures that grow with it may be too large. In our tests r²SCAN's ε∞ was 7% above measurement in GaAs, but 29% in Cu₂O, whose band edge has d states.", "Of the 3.58 that the ions add to the mean permittivity, 0.68 comes from the vibration at 262 cm⁻¹ (kinetic energy 37% S, 36% Ga and 27% As), 0.38 from that at 320 cm⁻¹ (83% S and 17% Ga) and 0.35 from that at 97 cm⁻¹ (61% Ga and 37% S). The lowest vibration that adds 0.1 or more is at 64 cm⁻¹ (43% Ga, 40% S and 17% As), and adds 0.30. The polar vibrations' mean frequency, weighted by what each adds and taken over inverse squares, is 137 cm⁻¹.", "The lowest optical vibration's kinetic energy is 43% Ga, 40% S and 17% As, and the highest one's 75% S and 25% Ga."]}, "run_times": {"this_property": ["r²SCAN DFPT Γ-point phonons, permittivity and Born charges with their ground state (7 atoms, 128 k-points, 432-point k-mesh for the density and further k-points of its own for the field's response): 67 s on 16 vCPUs (AMD EPYC)."]}}